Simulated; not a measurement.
{"formula": "SmTiO3Cl", "space_group": "C2/m", "property": "Seebeck coefficient against doping and temperature", "of": {"carriers": "holes"}, "method": {"name": "Boltzmann equation at a constant relaxation time, on r²SCAN's bands with spin–orbit coupling", "program": "VASP 6.6.1 and BoltzTraP2 26.3.1", "known_error": "In our only tests with gaps over 1 eV in r²SCAN, on three oxides and TiCoSb, whose gaps reach 2.2 eV, it fell short of all 14 measured coefficients, typically by a third."}, "notes": ["The bands are VASP's, with its own PAW files, since our DFT code can't give spin–orbit coupling with the PAW files that we made to hold 4f in the core. So their gap without the coupling can differ from the ground state's.", "BoltzTraP2 interpolated the bands from 258 k-points that symmetry leaves distinct, and misses further points near the edges by about 1 meV.", "Each mass is that of one parabolic band with as many holes and the same conductivity or Seebeck coefficient.", "The values without an axis are for grains of all orientations side by side. In so low a symmetry the axes are the conductivity's principal ones, which are found anew at each doping and temperature.", "While one sign of carrier conducts, the coefficient depends on how the relaxation time changes with energy, and not on its length. The second set of values has scattering in proportion to the density of states, which in doped crystals missed measurements by more, nearly always falling short, and sometimes had the wrong sign.", "Doping only moves the Fermi level in the static crystal's bands, which is crude at 10²¹ per cm³. Phonon drag and polarons are left out, and whether the crystal can be so doped or so heated isn't calculated.", "The remaining notes are on the crystal's structure and ground state.", "Sm is calculated as trivalent, with its 4f electrons held in the core, so their moment and levels are left out. Its PAW file is pslibrary's, regenerated with an added f projector that was set by agreement with VASP.", "Sm's empty 4f level may really lie below the conduction band, and narrow the gap.", "The gap in r²SCAN is usually too narrow, unless a real 4f level lies inside it."], "caution": "Some of these results are doubtful; see the notes after them.", "structure": {"cell": {"a": 9.767, "b": 3.945, "c": 10.098, "beta": 106.68}, "sites": [["Sm", "4i", 0.22, 0, 0.2055], ["Ti", "4i", 0.3794, 0, 0.5659], ["O", "4i", 0.1682, 0, 0.4385], ["O", "4i", 0.3519, 0, 0.7408], ["O", "4i", 0.4235, 0, 0.3793], ["Cl", "4i", 0.1124, 0, 0.9033]], "relaxed_in": "r²SCAN", "starting_structure": "a measured one from the Crystallography Open Database"}, "values": {"net_doping_per_cm3": [1e+18, 1e+19, 1e+20, 1e+21], "seebeck_coefficient_microvolt_per_K": {"300 K": [794, 595, 397, 198], "600 K": [840, 641, 443, 243], "900 K": [865, 666, 468, 269]}, "seebeck_coefficient_with_scattering_by_density_of_states_microvolt_per_K": {"300 K": [750, 552, 357, 180], "600 K": [841, 643, 445, 250], "900 K": [871, 673, 474, 276]}, "seebeck_coefficient_by_axis_microvolt_per_K": {"best conducting": {"300 K": [794, 596, 397, 197], "600 K": [829, 631, 432, 232], "900 K": [849, 651, 452, 252]}, "second": {"300 K": [818, 619, 421, 226], "600 K": [877, 679, 481, 282], "900 K": [900, 702, 503, 304]}, "third": {"300 K": [764, 566, 368, 168], "600 K": [798, 600, 401, 199], "900 K": [823, 625, 426, 226]}}, "conductivity_over_relaxation_time_1e18_per_ohm_m_s": {"300 K": [0.0068, 0.068, 0.67, 6.3], "600 K": [0.0049, 0.049, 0.49, 4.7], "900 K": [0.004, 0.04, 0.4, 3.9]}, "conductivity_over_relaxation_time_by_axis_1e18_per_ohm_m_s": {"best conducting": {"300 K": [0.011, 0.11, 1.1, 11], "600 K": [0.0079, 0.079, 0.79, 7.5], "900 K": [0.0061, 0.061, 0.6, 5.8]}, "second": {"300 K": [0.0049, 0.049, 0.48, 4.7], "600 K": [0.0046, 0.046, 0.46, 4.6], "900 K": [0.0044, 0.044, 0.44, 4.4]}, "third": {"300 K": [0.0041, 0.041, 0.4, 3.5], "600 K": [0.0022, 0.022, 0.22, 2.0], "900 K": [0.0015, 0.015, 0.15, 1.4]}}, "fermi_level_below_the_valence_band_top_eV": {"300 K": [-0.18, -0.12, -0.06, 0.01], "600 K": [-0.41, -0.29, -0.17, -0.05], "900 K": [-0.65, -0.48, -0.3, -0.11]}, "conductivity_mass_in_electron_masses": {"300 K": [4.2, 4.2, 4.2, 4.5], "600 K": [5.7, 5.7, 5.7, 6.0], "900 K": [7.0, 7.0, 7.1, 7.3]}, "seebeck_mass_in_electron_masses": {"300 K": [10, 10, 10, 9.5], "600 K": [7.3, 7.3, 7.3, 6.9], "900 K": [5.9, 5.9, 5.9, 5.7]}, "highest_power_factor_over_relaxation_time_1e10_W_per_m_K2_s": {"300 K": 25, "600 K": 28, "900 K": 28}, "doping_at_that_power_factor_per_cm3": {"300 K": 1e+21, "600 K": 1e+21, "900 K": 1e+21}, "seebeck_coefficient_at_that_power_factor_microvolt_per_K": {"300 K": 198, "600 K": 243, "900 K": 269}, "gap_of_these_bands_eV": 3.75}, "ground_state": {"method": "r²SCAN", "program": "our DFT code", "energy_above_hull_meV_per_atom": 0, "magnetic_order_without_4f_moments": "none"}, "notes_on_the_results": {"notes": ["The bands have a gap of 3.75 eV, against a gap of 3.76 eV without spin–orbit coupling. The 4f electrons of Sm are held in the core. That leaves out their moments, which would scatter the carriers, and their levels, which may lie in the gap and trap them.", "Within 0.3 eV of their top, the valence bands have maxima at Γ (one valley), at the zone-boundary point k = (1, 0, 0) (one valley, 0.01 eV lower), at a point near k = (0.26, 0.31, 0.32) (4 valleys, 0.08 eV lower) and at a point near k = (0.35, 0, −0.3) (2 valleys, 0.21 eV lower). Here k is in the reciprocal axes of the conventional cell. Valleys with a barrier of under 15 meV between them count as one.", "The highest power factor is sought among the dopings of 10¹⁷ to 10²¹ per cm³ that give the coefficient the carriers' own sign, and leave the Fermi level within 0.5 eV of the gap. At 300, 600 and 900 K it is still rising at one of those limits."]}, "run_times": {"this_property": ["VASP, r²SCAN single point, 2 runs (12 atoms): 67 s (30 k-points, light settings) and 3.5 min (120 k-points) on 4 vCPUs (AMD EPYC).", "VASP, r²SCAN single point with band energies (12 atoms, 48 k-points, bands at 141 k-points): 6.0 min on 16 vCPUs (AMD EPYC).", "VASP, r²SCAN+SOC single point with band energies, 3 runs (12 atoms, 48 k-points): from 8.4 min (bands at 5 k-points) to 42 min (bands at 227 k-points) on 16 vCPUs (AMD EPYC), summing to 67 min.", "BoltzTraP2, band interpolation and Boltzmann transport (12 atoms, 16 bands, 258 irreducible k-points): 8 s on 4 vCPUs (Intel Xeon).", "BoltzTraP2, band interpolation and search for valleys (12 atoms, 16 bands, 258 irreducible k-points): 5 s on 4 vCPUs (Intel Xeon).", "Together these used 20 vCPU-hours."]}}